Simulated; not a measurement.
{"formula": "Ca2PtSn3", "space_group": "Cm", "property": "Mössbauer parameters", "of": {"nucleus": "119Sn"}, "method": {"name": "r²SCAN", "program": "dft", "known_error": "In our tests its isomer shifts missed 27 measured ones by 0.12 mm/s on average, and its splittings were typically a quarter off, and too large for tin(II)."}, "notes": ["The parameters are for atoms at rest. Velocities are for the γ ray of 23.87 keV. The splitting has the sign of eQVzz, for the excited level's tabulated quadrupole moment Q of −132 mb (Stone, IAEA, INDC(NDS)-0833, 2021). A site's number counts its element's sites in the structure's order.", "The isomer shift is against CaSnO₃ or SnO₂, from the density at the nucleus by a straight line that is fitted to the measured shifts of 27 sites. How well it ranks similar crystals hasn't been tested.", "Spin–orbit coupling is left out, which can move the gradients at and beside Pt and Sn. In our tests it moved some heavy elements' by next to nothing, and Bi's in Bi₂Se₃ by over half.", "Where the asymmetry is near 1, the signs and Vzz's axis say little."], "values": {"sites": {"Sn1": {"isomer_shift_mm_per_s": 2.15, "quadrupole_splitting_mm_per_s": -1.01, "Vzz_1e21_V_per_m2": 11.8, "asymmetry": 0.42, "Vzz_axis": "along b"}, "Sn2": {"isomer_shift_mm_per_s": 2.01, "quadrupole_splitting_mm_per_s": -0.85, "Vzz_1e21_V_per_m2": 9.49, "asymmetry": 0.68, "Vzz_axis": "along b"}, "Sn3": {"isomer_shift_mm_per_s": 1.95, "quadrupole_splitting_mm_per_s": -1.85, "Vzz_1e21_V_per_m2": 19.5, "asymmetry": 0.97, "Vzz_axis": "at 79° to its shortest bond (to Pt)"}}, "mean_isomer_shift_mm_per_s": 2.03}, "structure": {"cell": {"a": 10.955, "b": 4.852, "c": 7.659, "beta": 131.95}, "sites": [["Ca", "2a", 0, 0, 0], ["Ca", "2a", 0.1089, 0, 0.6068], ["Pt", "2a", 0.3668, 0, 0.5627], ["Sn", "2a", 0.3801, 0, 0.2157], ["Sn", "2a", 0.6796, 0, 0.9569], ["Sn", "2a", 0.7256, 0, 0.4077]], "relaxed_in": "r²SCAN", "starting_structure": "a calculated one from the Alexandria database"}, "ground_state": {"method": "r²SCAN", "program": "dft", "energy_above_hull_meV_per_atom": 66, "magnetic_order": "none"}, "notes_on_the_results": {"notes": ["By Löwdin's projections, Sn1's valence shell holds 1.46 s and 2.83 p electrons, of which the p orbital along the axis of Vzz holds 0.84 electrons, and the two across it 1.00 each on average; Sn2's valence shell holds 1.43 s and 2.94 p electrons, of which the p orbital along the axis of Vzz holds 0.88 electrons, and the two across it 1.03 each on average; Sn3's valence shell holds 1.45 s and 2.88 p electrons, of which the p orbital along the axis of Vzz holds 0.79 electrons, and the two across it 1.05 each on average. These counts move charge from anions to cations, so they compare only between sites with like neighbours, and to about 0.03 electron. In our tests such counts followed large changes of a gradient, but not always those of about 10%. In a few test crystals an s electron was worth about +3.6 mm/s of shift, and a p electron −0.4."]}, "run_times": {"this_property": ["r²SCAN single point with electric field gradients, 2 runs (6 atoms): 19 s (1,296 k-points) and 53 s (2,808 k-points) on 16 vCPUs (AMD EPYC).", "r²SCAN single point (6 atoms, 576 k-points): 46 s on 4 vCPUs (AMD EPYC).", "Together these used 22 vCPU-minutes."]}}